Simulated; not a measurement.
{"formula": "AgBiS2", "space_group": "R-3m", "property": "point defect", "of": {"defect": "V on Bi's site"}, "method": {"name": "r²SCAN supercell at one k-point, searched from several starting structures in PBEsol, corrected for its size, and set against HSE06's band edges", "program": "VASP 6.6.1, with our DFT code for the band edges and the permittivity, and pydefect 0.10.1 for the correction", "known_error": "Twenty-nine levels of Ti to Cu, nearly all in tetrahedral semiconductors, were 0.2 eV from measured ones on average, but both in gaps of over 3.5 eV were 0.8 too high; formation energies were 0.5 eV off for Schottky and Frenkel pairs, nearly all in halides, and a like calculation of neutral oxygen vacancies was 0.8 eV off."}, "notes": ["Charges from +2 to −2 were calculated, in a supercell of 48 atoms whose images lie 10.5 Å apart. There, at one mean-value k-point, away from Γ, VASP relaxed 23 defect structures with PBEsol, and then, with r²SCAN, the best at each charge that the defect held. A relaxation stops, often at its first step in the second functional, once it is predicted to gain under 4 meV more in the first or 8 meV in the second, and that gain is counted. One that runs out of steps may have up to 50 meV left. The size correction (after Kumagai and Oba) uses a static permittivity of 34 to 116 by axis.", "Only the nearest neighbours are listed, so longer bonds may be left out.", "The remaining notes are on the crystal's structure and ground state.", "A measured crystal that otherwise matches it is reported with a distortion to a lower symmetry, which the calculated one lacks.", "A real form can lie above another if it is made at high pressure or temperature. DFT can also misrank two forms, as r²SCAN puts rutile above anatase, and hcp Co above bcc.", "r²SCAN puts Cu's and Ag's filled d levels too high, so such a compound's gap is typically 0.6 to 1.1 eV too narrow, and can close.", "With spin–orbit coupling a gap in r²SCAN is usually too narrow, so it needn't be nearer the real one than the gap without."], "caution": "Some of these results are doubtful; see the notes after them.", "structure": {"cell": {"a": 4.027, "c": 19.014}, "sites": [["Ag", "3a", 0, 0, 0], ["Bi", "3b", 0, 0, 0.5], ["S", "6c", 0, 0, 0.2524]], "relaxed_in": "r²SCAN", "starting_structure": "a measured one from the Crystallography Open Database"}, "values": {"stable_charges": null, "transition_levels": null, "formation_energy_with_fermi_level_at_valence_band_top_eV": null, "formation_energy_with_fermi_level_in_mid_gap_eV": null}, "ground_state": {"method": "r²SCAN", "program": "our DFT code", "energy_above_hull_meV_per_atom": 10, "magnetic_order": "none"}, "notes_on_the_results": {"notes": ["The band edges are HSE06's, by our DFT code, 1.1 eV apart. Aligned by the mean electrostatic potential, HSE06's valence-band top lies 0.33 eV below r²SCAN's, and its conduction-band bottom level with r²SCAN's, whose gap is 0.77 eV with the supercell's settings. These values leave out spin–orbit coupling, which narrows the ground state's gap by 0.42 eV. Unless it is said below, a deep level stays put while those edges move, so its depth changes by that edge's shift.", "The defect's levels aren't settled, since at a charge of +2 the whole cell rearranged. Started from the same rearrangement, the perfect supercell gains nothing that matters in PBEsol, so the rearrangement is the defect's own, and reaches too far for this cell.", "The study goes on without counting those runs of the defect, so none of the numbers below is settled. That leaves no calculated state at a charge of +2, though one there may be stable. It may lie far lower, so any formation energy below may be far too high, and any charge beyond those that were calculated is a guess. As the Fermi level rises through the gap, the defect's charge goes from 0 to −1. (0/−1) lies 0.69 eV above the valence-band top and 0.42 eV below the conduction-band bottom.", "At a charge of 0, with two unpaired electrons and 87% of the atoms' spin on one V, it has 6 S at 2.51 to 2.54 Å, where Bi had 6 S at 2.84 Å. At a charge of −1, with three unpaired electrons and 92% of the atoms' spin on one V, it has 6 S at 2.60 to 2.64 Å, where Bi had 6 S at 2.84 Å.", "Formation energy, not settled: 0.81 eV with the Fermi level in mid-gap (0.81 eV at the valence-band top and 0.39 eV at the conduction-band bottom), under the conditions of growth that favour the defect most, with chemical potentials, counted from the elements at 0 K, of −2.65 eV for V and −0.64 eV for Bi, in equilibrium with solid Ag₂S from the Materials Project, solid AgBi₃S₅ from the Materials Project, solid V₃S₄ from the Materials Project and solid V₅S₈ from the Materials Project. These energies put the crystal 8 meV per atom above its competing phases of other formulas, which is within the functional's error, so it is taken as level with them, which narrows the chemical potentials' range or fixes them.", "At a charge of −1 the defect can capture a hole from the valence-band top, which frees 0.69 eV. Its luminescence isn't settled, since its levels aren't, so these numbers are only for information. The atoms then move, by 3.7 amu^½ Å in mass-weighted distance, and give 0.24 eV to phonons, so the emission peaks at 0.45 eV. Of that relaxation, 0.09 eV is the correction for the cell's size, mostly for the ions' polarisation beyond it. The motion and its forces are only those within the cell. By the forces that set off that motion, the phonons' mean energy is 24 meV, and so the Huang–Rhys factor is 10. That makes the band 0.18 eV wide at half its height in the cold, and 0.27 eV at 300 K. The two states' parabolas cross 0.21 eV up, which is the classical barrier to capture without light. Any error in HSE06's gap passes into these energies.", "At a charge of +2, +1 and −2 at least one starting structure didn't settle, or rearranged the whole cell, and is left out. Where V has a partly filled d or f shell, its levels are less sure, since r²SCAN misplaces such a shell. At a charge of +1 the defect misses being stable only because an empty level with a wide orbital is taken to move with the valence-band top. If that level is really the defect's own, the defect may turn positive in the gap after all.", "These further numbers aren't settled. A state at a charge of +2 isn't counted, since the whole cell rearranged. If it is counted, then by r²SCAN's own states, at +2, +1, 0, −1 and −2, (+2/0) lies 0.09 eV above the valence-band top.", "The remaining notes are on the crystal's structure and ground state.", "The crystal's relaxation began in space group P-3m1 with 12 atoms in the primitive cell, and ended within 0.03 Å of the higher symmetry of space group R-3m.", "The crystal lies 10 meV per atom above another structure of this formula, one from our own calculations in space group P3_121."]}, "run_times": {"this_property": ["Our DFT code, r²SCAN single point (4 atoms, 108 k-points): 5 s on 4 vCPUs (AMD EPYC).", "Our DFT code, HSE06 single point with band energies (4 atoms, 196 k-points, bands at 6 k-points): 70 s on 16 vCPUs (AMD EPYC).", "Our DFT code, HSE06 single point (4 atoms, 196 k-points): 15 s on 16 vCPUs (AMD EPYC).", "Our DFT code, r²SCAN single point with band energies (4 atoms, 196 k-points, bands at 4 k-points): 6 s on 4 vCPUs (AMD EPYC).", "Our DFT code, r²SCAN DFPT Γ-point phonons, permittivity and Born charges with their ground state (4 atoms, 196 k-points, 784-point k-mesh for the density and further k-points of its own for the field's response): 71 s on 4 vCPUs (AMD EPYC).", "Our DFT code, r²SCAN DFPT Γ-point phonons with their ground state (4 atoms, 864 k-points): 16 s on 16 vCPUs (AMD EPYC).", "pydefect, finite-size charge corrections, 23 runs: 2 to 3 s each on 4 vCPUs, summing to 49 s.", "Its runs, timed or not, include those on the perfect crystal, and any on an element, but not those behind its hull of competing phases."]}}